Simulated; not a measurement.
{"formula": "NaMn3(HPO4)2(PO4)", "space_group": "C2/c", "property": "magnetic ground state among collinear orders", "method": {"name": "r²SCAN+U (U = 1.7 eV on Mn)", "program": "dft", "known_error": "On oxides and halides with a U in our tests, it told rightly whether a magnet has a net moment or is an antiferromagnet in 158 of 184, missed measured ordered moments by 0.3 μB on average, and gave an order to 10 of 11 that really have none. Its competing phases and elements may have used any of our builds. Put on one zero, their energies agreed within 0.13 meV per atom in nine of ten, but about one magnetic run in fifty ended in another state."}, "notes": ["The moments are spins alone, and a site's is that within a sphere whose radius is about 0.4 of its atom's shortest bond.", "A label such as Mn1 counts that element's sites, in the structure's order.", "In our tests on oxides of divalent Mn or Ni, the gap in r²SCAN with a U was mostly too narrow, by up to 1.8 eV."], "caution": "Some of these results are doubtful; see the notes after them.", "values": {"magnetic_order": "antiferromagnetic", "kind_of_order_is_decided_in_this_method": false, "net_moment_μB_per_formula_unit": 0.0, "site_moments_μB": {"Mn1": [4.31, -4.31], "Mn2": [4.24, -4.24], "O1": [0.04, -0.04], "O5": [0.04, -0.04]}, "list_of_orders": [{"order": "the ground state's order (spins opposed in all of the Mn2–Mn2 pairs at 3.16 Å, none of the Mn1–Mn2 pairs at 3.36 Å, all of the Mn2–Mn2 pairs at 5.21 Å and all of the Mn1–Mn1 pairs at 5.65 Å)", "energy_meV_per_magnetic_atom": -5.1}, {"order": "spins opposed in all of the Mn2–Mn2 pairs at 3.16 Å, half of the Mn1–Mn2 pairs at 3.36 Å, none of the Mn2–Mn2 pairs at 5.21 Å and all of the Mn1–Mn1 pairs at 5.65 Å", "energy_meV_per_magnetic_atom": -4.9}, {"order": "spins opposed in all of the Mn2–Mn2 pairs at 3.16 Å, half of the Mn1–Mn2 pairs at 3.36 Å, none of the Mn2–Mn2 pairs at 5.21 Å and none of the Mn1–Mn1 pairs at 5.65 Å", "energy_meV_per_magnetic_atom": -4.8}, {"order": "parallel spins", "energy_meV_per_magnetic_atom": 0}]}, "structure": {"cell": {"a": 12.191, "b": 12.395, "c": 6.662, "beta": 114.63}, "sites": [["Na", "4e", 0, 0.0498, 0.25], ["Mn", "4e", 0, 0.7189, 0.25], ["Mn", "8f", 0.2145, 0.1618, 0.6337], ["H", "8f", 0.1242, 0.4921, 0.812], ["P", "4e", 0, 0.3192, 0.25], ["P", "8f", 0.2121, 0.1093, 0.1099], ["O", "8f", 0.0374, 0.2466, 0.4581], ["O", "8f", 0.1048, 0.3924, 0.2621], ["O", "8f", 0.1492, 0.0012, 0.0918], ["O", "8f", 0.1502, 0.4119, 0.8475], ["O", "8f", 0.1539, 0.1726, 0.8933], ["O", "8f", 0.212, 0.1751, 0.3026]], "relaxed_in": "r²SCAN+U (U = 1.7 eV on Mn)", "starting_structure": "a calculated one from the Materials Project"}, "ground_state": {"method": "r²SCAN+U", "program": "dft", "energy_above_hull_meV_per_atom": 0}, "notes_on_the_results": {"notes": ["By their coarse meshes of k-points, the list's energies can be several meV off.", "The magnetic order is undecided, since the lowest states are too close to rank with confidence. One of them has a net moment of 5.0 μB per formula unit, and the values are for another. Spins are opposed in all of the Mn2–Mn2 pairs at 3.16 Å and in none of the Mn1–Mn2 pairs at 3.36 Å.", "This is the lowest state found from 18 collinear starts. The list's distances and energies, per Mn, are from rougher runs with fewer k-points, on the structure relaxed from parallel spins. With the full k-points, and relaxed only where that promised a gain, this state lies 5.1 meV per Mn below parallel spins. Relaxing this order promised next to no gain, so its structure is the one to which the parallel start relaxed. The gap depends on the order: in r²SCAN+U and on the same k-points, another state, with a net moment of 5.0 μB per formula unit, has a gap that is 0.06 eV wider. The list leaves out further states, from −4.7 up."]}}